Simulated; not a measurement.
{"material": "amorphous La₀.₈Be₀.₂O₁.₄ on GaN", "family": "amorphous insulators on GaN and silicon carbide", "design": {"channel": "GaN", "host": "La", "guest": "Be", "share": 0.2, "nitrogen": 0}, "what": "one cell of amorphous La₀.₈Be₀.₂O₁.₄", "formula": "Be8La32O56", "method": "Quenched from the melt with the learned potential PET-MAD, which also gave the vibrations, and relaxed with its cell in r²SCAN (our DFT code). The gap with vibrations is from one snapshot, so its difference from the gap at rest is noisy. A gap is at Γ. It passes over one filled level for every 20 anions, and up to as many empty ones that are spread over fewer than ten atoms. The optical permittivity is from r²SCAN in VASP.", "check_against_measurements": {"summary": "Barriers for holes were compared with 18 photoemission values from three groups, mostly of simple oxides on GaN. A change of insulator within one group's values was 0.63 eV off, against 1.03 eV for predicting no change, but among the metal oxides alone it was hardly better than predicting no change. Barriers for electrons failed the same check (1.6 eV off, no better than no change), and oxynitrides, the interface's own dipole and the other properties are unchecked.", "properties": {"barrier for holes": {"bar": "missed, with an error in a change of 0.63 eV, where 0.5 was allowed and predicting no change gives 1.03", "least_change_taken_as_resolved": "0.65 eV"}}, "failed": {"barrier for electrons": "an error in a change of 1.63 eV, against a bar of 0.50 and 1.60 for predicting no change"}}, "known_limit": "Against 12 measured cases on GaN and SiC, ten of this method's conduction edges were within about 0.8 eV, as often high as low. MgO's was about 3 eV too low, and that of an oxide of Al and Ti 1.5 eV too high. So a change in the barrier for electrons between insulators was no better than predicting none.", "caveats": ["By our own rule, a cell is partly crystallised if its cations' strongest Bragg peak is over half a perfect crystal's. Glassy ones have 0.15 to 0.4 of it, and some lie between.", "The hybrid's gaps of these glasses can miss those of real films by about 2 eV either way. Silica's is 9.9 eV against a measured 8.9 (Afanas'ev and Stesmans, 2000), and MgO's barriers on GaN are 2.3 eV for holes and 0.1 for electrons, against a measured 1.2 and 2.8 (Supardan and colleagues, 2019)."], "quench_ps": 13.8, "partly_crystallised": false, "density_g_cm3": 5.983, "optical_permittivity_zz": 4.224, "gap_ev": {"r2scan": 3.913, "hse06": 4.912, "dielectric_dependent_pbe0": 5.536, "dielectric_dependent_pbe0_with_vibrations": 5.02}, "cations": {"Be": {"anions_around": 3.5, "median_bond_angstrom": 1.611}, "La": {"anions_around": 6.75, "median_bond_angstrom": 2.497}}, "largest_force_left_ev_angstrom": 0.043, "structure_from_learned_potential": {"lattice_angstrom": [[11.421, 0.0, 0.0], [0.0, 11.421, 0.0], [0.0, 0.0, 11.421]], "sites_fractional": [["Be", 0.1629, 0.4757, 0.5948], ["O", 0.1512, 0.3545, 0.6683], ["O", 0.4374, 0.6375, 0.312], ["La", 0.4209, 0.179, 0.3408], ["La", 0.2451, 0.0506, 0.1], ["La", 0.2802, 0.1536, 0.6182], ["La", 0.3877, 0.8174, 0.8633], ["La", 0.8477, 0.7849, 0.5106], ["O", 0.7038, 0.1656, 0.6557], ["O", 0.4014, 0.2935, 0.5175], ["O", 0.4241, 0.4374, 0.9755], ["La", 0.0974, 0.6542, 0.9503], ["O", 0.1711, 0.1494, 0.4534], ["La", 0.326, 0.7791, 0.1995], ["O", 0.3789, 0.9333, 0.0257], ["La", 0.7728, 0.1691, 0.8633], ["La", 0.0472, 0.6705, 0.2734], ["O", 0.6752, 0.3402, 0.1253], ["Be", 0.5618, 0.5975, 0.3664], ["La", 0.2216, 0.7346, 0.5945], ["O", 0.7351, 0.4729, 0.6275], ["O", 0.7634, 0.835, 0.0629], ["La", 0.1291, 0.9627, 0.3962], ["O", 0.7395, 0.7544, 0.68], ["La", 0.8639, 0.4294, 0.0694], ["Be", 0.5992, 0.3833, 0.2429], ["O", 0.9099, 0.3194, 0.8829], ["O", 0.4125, 0.0036, 0.7412], ["La", 0.0433, 0.945, 0.7781], ["Be", 0.3882, 0.9429, 0.6082], ["Be", 0.0263, 0.5444, 0.4955], ["O", 0.839, 0.9955, 0.7609], ["La", 0.5343, 0.8825, 0.4051], ["O", 0.7156, 0.947, 0.4977], ["Be", 0.4597, 0.1131, 0.8051], ["La", 0.7464, 0.7178, 0.2235], ["O", 0.9484, 0.301, 0.5567], ["La", 0.5798, 0.638, 0.6253], ["O", 0.1729, 0.4623, 0.9131], ["O", 0.1288, 0.4727, 0.4455], ["La", 0.519, 0.5683, 0.0899], ["O", 0.5585, 0.8259, 0.2096], ["O", 0.8697, 0.3519, 0.2756], ["O", 0.258, 0.3043, 0.2871], ["O", 0.0567, 0.574, 0.6233], ["La", 0.7537, 0.1782, 0.2415], ["La", 0.3493, 0.4648, 0.4092], ["O", 0.547, 0.1183, 0.1826], ["O", 0.3766, 0.6905, 0.0176], ["O", 0.5242, 0.5019, 0.7605], ["O", 0.0766, 0.0538, 0.9645], ["O", 0.7857, 0.0859, 0.0576], ["La", 0.2528, 0.4112, 0.1115], ["O", 0.1914, 0.7584, 0.3956], ["La", 0.0978, 0.254, 0.9114], ["La", 0.7645, 0.4465, 0.4233], ["O", 0.4487, 0.8113, 0.6044], ["O", 0.0569, 0.3254, 0.1049], ["O", 0.3256, 0.9875, 0.2879], ["O", 0.9204, 0.5931, 0.4313], ["O", 0.8997, 0.8204, 0.3002], ["O", 0.9233, 0.5758, 0.882], ["O", 0.6686, 0.5575, 0.9471], ["O", 0.2478, 0.9409, 0.5875], ["O", 0.4631, 0.3898, 0.2114], ["La", 0.0573, 0.2854, 0.3419], ["O", 0.9705, 0.8218, 0.9268], ["La", 0.9408, 0.9396, 0.0926], ["Be", 0.6152, 0.4665, 0.8594], ["La", 0.3313, 0.4335, 0.7921], ["O", 0.543, 0.5068, 0.4761], ["La", 0.8762, 0.0964, 0.5541], ["O", 0.6518, 0.7034, 0.4234], ["O", 0.9074, 0.6156, 0.132], ["O", 0.4539, 0.0345, 0.5172], ["La", 0.7812, 0.7302, 0.887], ["O", 0.2919, 0.2256, 0.0106], ["O", 0.9369, 0.1057, 0.3492], ["La", 0.9074, 0.458, 0.7265], ["O", 0.4157, 0.2373, 0.7711], ["O", 0.1891, 0.7728, 0.7993], ["O", 0.6486, 0.3361, 0.8539], ["La", 0.5954, 0.9561, 0.0529], ["O", 0.1257, 0.8794, 0.1732], ["O", 0.5914, 0.8374, 0.8669], ["Be", 0.0542, 0.2657, 0.6335], ["O", 0.1878, 0.6083, 0.1481], ["O", 0.647, 0.5273, 0.2672], ["La", 0.6366, 0.9564, 0.6969], ["O", 0.9953, 0.9136, 0.563], ["O", 0.5686, 0.096, 0.8846], ["La", 0.5135, 0.2608, 0.0165], ["O", 0.061, 0.1486, 0.7028], ["O", 0.6309, 0.2959, 0.3588], ["La", 0.5767, 0.3196, 0.6372], ["O", 0.2917, 0.5376, 0.6086]]}, "structure_after_r2scan": {"lattice_angstrom": [[11.332, 0.13, -0.205], [0.13, 11.638, 0.246], [-0.205, 0.246, 11.403]], "sites_fractional": [["Be", 0.1537, 0.4814, 0.5882], ["O", 0.1395, 0.36, 0.6635], ["O", 0.4357, 0.6295, 0.3053], ["La", 0.4186, 0.191, 0.3436], ["La", 0.2499, 0.0414, 0.1068], ["La", 0.2787, 0.1511, 0.6123], ["La", 0.393, 0.8204, 0.8587], ["La", 0.8502, 0.7892, 0.5109], ["O", 0.7, 0.1695, 0.6535], ["O", 0.4004, 0.2958, 0.5182], ["O", 0.427, 0.4325, 0.9738], ["La", 0.1051, 0.6538, 0.9482], ["O", 0.2004, 0.1414, 0.4237], ["La", 0.3313, 0.7716, 0.1924], ["O", 0.3768, 0.9313, 0.019], ["La", 0.7735, 0.1694, 0.8629], ["La", 0.0479, 0.6715, 0.2712], ["O", 0.6697, 0.3408, 0.1295], ["Be", 0.5617, 0.5929, 0.3688], ["La", 0.2178, 0.7358, 0.5991], ["O", 0.7417, 0.4737, 0.6315], ["O", 0.7635, 0.8337, 0.0658], ["La", 0.1298, 0.9601, 0.3952], ["O", 0.7476, 0.7553, 0.6832], ["La", 0.8602, 0.4305, 0.0684], ["Be", 0.5995, 0.3784, 0.2496], ["O", 0.9104, 0.3171, 0.8828], ["O", 0.4142, 0.0082, 0.7375], ["La", 0.0449, 0.9466, 0.7813], ["Be", 0.3893, 0.9428, 0.6048], ["Be", 0.014, 0.5545, 0.4897], ["O", 0.8424, 0.0007, 0.761], ["La", 0.5279, 0.8927, 0.3954], ["O", 0.7184, 0.9515, 0.4956], ["Be", 0.4586, 0.113, 0.8051], ["La", 0.7456, 0.7135, 0.2323], ["O", 0.9402, 0.3022, 0.5449], ["La", 0.5882, 0.6404, 0.6235], ["O", 0.1725, 0.4609, 0.9075], ["O", 0.1148, 0.4816, 0.4421], ["La", 0.5234, 0.5577, 0.087], ["O", 0.5572, 0.8215, 0.2061], ["O", 0.8704, 0.3505, 0.2727], ["O", 0.2556, 0.3318, 0.2984], ["O", 0.0494, 0.5833, 0.6162], ["La", 0.7559, 0.1758, 0.2459], ["La", 0.3425, 0.4754, 0.4123], ["O", 0.5508, 0.1098, 0.1956], ["O", 0.3779, 0.6865, 0.0119], ["O", 0.521, 0.5031, 0.7564], ["O", 0.0771, 0.0562, 0.9647], ["O", 0.7829, 0.0873, 0.063], ["La", 0.2571, 0.413, 0.1114], ["O", 0.1837, 0.7542, 0.4033], ["La", 0.1001, 0.2541, 0.9196], ["La", 0.7729, 0.4358, 0.4286], ["O", 0.4531, 0.8148, 0.6102], ["O", 0.0598, 0.3263, 0.1067], ["O", 0.3394, 0.964, 0.2886], ["O", 0.9049, 0.6003, 0.4214], ["O", 0.901, 0.8237, 0.2959], ["O", 0.9269, 0.5759, 0.886], ["O", 0.6709, 0.5509, 0.9449], ["O", 0.2485, 0.941, 0.5857], ["O", 0.4625, 0.3825, 0.215], ["La", 0.0598, 0.2874, 0.3381], ["O", 0.9737, 0.8199, 0.9306], ["La", 0.939, 0.9359, 0.0924], ["Be", 0.613, 0.4636, 0.8588], ["La", 0.3286, 0.4293, 0.7873], ["O", 0.5434, 0.5049, 0.4812], ["La", 0.8738, 0.0987, 0.555], ["O", 0.6442, 0.7032, 0.4242], ["O", 0.8983, 0.6113, 0.1345], ["O", 0.4538, 0.0352, 0.5152], ["La", 0.7833, 0.7286, 0.895], ["O", 0.2953, 0.2228, 0.0326], ["O", 0.9442, 0.1063, 0.3546], ["La", 0.9167, 0.465, 0.7324], ["O", 0.4037, 0.2344, 0.7744], ["O", 0.1884, 0.7748, 0.7998], ["O", 0.6452, 0.3337, 0.8579], ["La", 0.5972, 0.9562, 0.0546], ["O", 0.1263, 0.8787, 0.1777], ["O", 0.5953, 0.8406, 0.8665], ["Be", 0.0462, 0.2708, 0.6299], ["O", 0.1874, 0.6076, 0.1473], ["O", 0.6454, 0.5228, 0.2722], ["La", 0.6366, 0.9594, 0.6921], ["O", 0.9973, 0.9116, 0.5674], ["O", 0.5704, 0.0966, 0.8853], ["La", 0.5148, 0.255, 0.0194], ["O", 0.0635, 0.1489, 0.6891], ["O", 0.6364, 0.2914, 0.3653], ["La", 0.5751, 0.3273, 0.6359], ["O", 0.2829, 0.5374, 0.6065]]}, "run_times": ["r²SCAN and HSE06 on the channel's crystal in our DFT code (4 atoms): 11 s on 16 vCPUs (Intel Xeon).", "melt, quench and vibrations of the glass with PET-MAD, 6 runs (96 atoms): 1,559 to 2,398 s each on 4 vCPUs (AMD EPYC).", "r²SCAN relaxation of the glass in our DFT code, 6 runs (96 atoms): 263 to 1,312 s each on 16 vCPUs (Intel Xeon).", "levels of the glass in our DFT code, once with HSE06 and twice with dielectric-dependent PBE0, 6 runs (96 atoms): 370 to 572 s each on 16 vCPUs (Intel Xeon).", "melt and quench of the insulator on the channel with PET-MAD, 10 runs (285 atoms): 829 to 1,765 s each on 16 vCPUs (AMD EPYC, Intel Xeon).", "r²SCAN relaxation of the stack in our DFT code, 10 runs (375 atoms): 429 to 1,520 s each on 16 vCPUs (Intel Xeon)."]}